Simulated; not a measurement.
{"step": "H2O* → OH* + H*", "covered_by": "dmbd*, 2 in the cell, or 1.2 a nm²", "abbreviations": {"dmbd": "2,3-dimethylbutadiene, C6H10"}, "face": "Ru(10-15)", "about": "Part of a network of reactions for the thermal atomic layer deposition of Ru on itself. The slab was cut from the crystal at rev-vdW-DF2's lattice (a = 2.711, c = 4.276 Å), and is 7.2 Å thick, with its lowest 50% of atoms held. It has narrow (0001) terraces, between steps of both close-packed sorts. In rev-vdW-DF2's tests of this slab with Cl, CO and an adatom, a finer k-mesh than the energies' moved an energy of adsorption by up to 0.01 eV (0.6%), a wider cell (where the site was the same) by 0.01 eV (0.6%), and more held layers by 0.13 eV (7.0%), where the percentages are of those energies' mean size.", "method": "Plane-wave PAW DFT in our DFT code. rev-vdW-DF2 made the structures and vibrations, from starts that learned potentials proposed, and r²SCAN+rVV10, optB88-vdW and RPBE are single points on those structures. optB88-vdW is close kin to rev-vdW-DF2, so their agreement shows little. RPBE has no dispersion, so it binds large fragments too weakly, to the slab and to each other. A star marks what is adsorbed. Energies are electronic, with no zero-point energy unless they say so. PET-MAD ran with D3 dispersion. The slab is Ru100, with its lowest 50 atoms held, in a cell of 1.69 nm² by 25 Å, with a dipole correction. Its k-mesh is 2×2 shifted for structures and 2×2 shifted for energies, which are extrapolated from a Gaussian smearing of 0.2 eV. Each energy had a search for lower electronic states. rev-vdW-DF2's also tested for a magnet, and the other methods have spin only where it found one. In a bond or a structure the slab's atoms are marked (s) and the layer's (l), and z is from the slab's highest atom under the layer alone. Atoms count as bonded within 1.22 times the sum of their covalent radii plus 0.1 Å, and hollows of different stacking aren't told apart. Wavenumbers are with the slab held still, so by the reduced mass the stretch of a bond to one of its atoms is too low, by up to about half where that atom is much the lighter. The layer is held still too, so the stretch of a heavy atom's bond to one of its light atoms can be several times too low. The layer's copies are spectators, and whatever the equation names is added to them. Every structure has that same count, which stay whole on the slab but are arranged anew, and its energy is taken against the layer alone, as its own search arranged it, which needn't be the lowest way. What is added can squeeze the spectators into the rest of a small cell, which can cost more than on a wide face at this coverage. Only a metal atom that is added, bare or in a complex, may bond to spectators, and not if one of its ligands is their like. Any other bond to one counts as another species, and so as another step. Whether such a layer would form, or last at a process's temperature, isn't tested here. Each reactant and product is at its lowest found, in a cell of its own with the whole layer.", "the_layer_alone_in_rev-vdW-DF2": {"copies_by_their_bonds": {"C to 1 Ru (×3); C to 2 Ru": 1, "C to 1 Ru (×2); C to 2 Ru (×2)": 1}}, "search": "The learned potential PET-MAD began 18 scans and 40 guesses with the bonds half made, tried tops in 112 further arrangements of the spectators, and refined the lowest. DFT tried 3 of its lowest paths, and a lower one may exist. Moves between sites, of the spectators too, are taken to be faster than the step.", "known_errors": ["Against 15 barriers of small molecules on Ru, Rh, Ir and NiAl, derived from measurements (three are those of functionals that match molecular beams, one of them RPBE), the mean absolute error was 0.41 eV (46% of the mean size) in rev-vdW-DF2, 0.50 (55%) in r²SCAN+rVV10, 0.35 (39%) in optB88-vdW and 0.16 (18%) in RPBE. On average rev-vdW-DF2 put the 7 from the gas 0.56 eV (77%) too low, the 5 splittings on the surface 0.29 eV (31%) too low and the 3 recombinations 0.28 eV (22%) too high. In rev-vdW-DF2, 29 differences between them of over 0.2 eV (0.87 on average) were 58% off, and 86% had the right sign. So rev-vdW-DF2 missed our pass mark (0.2 eV and 25%, with differences under 50% off and 85% right in sign). RPBE met it. Trends between faces are barely tested. No measured case had a halogen, a precursor or a large ligand, or was on Mo or a silicide.", "That check is of clean faces. Among spectators only two values were checked, water's binding among O on Ru and CO's barrier to burning among O on Rh (with 0.44 of a layer, against the measured 0.5), and the mean absolute error was 0.18 eV (20% of the mean size) in rev-vdW-DF2, 0.33 (37%) in r²SCAN+rVV10, 0.18 (21%) in optB88-vdW and 0.27 (30%) in RPBE. These are too few for a pass.", "A lower arrangement may exist. A fragment that is no step's reactant has seldom had such a start.", "Of 161 random states and tops on covered faces, a search twice as long from another seed found one lower by over 0.1 eV for 29 (18%), by 1.12 eV at most, and only a higher one for 25. It found one for 1 of the 2 that had none.", "In 14 random cases with no spin in the narrower cells, VASP's r²SCAN+rVV10 gave the saddles' heights over their two ends within 0.008 eV of this program's on average (1.0% of their mean size), and 0.04 eV at worst."], "outcome": "The top is a saddle that was converged on DFT's forces, with a negative curvature along its mode. DFT relaxations from its two sides gave the structures before and after it. Those could stop at 0.05 eV/Å, so either may be a shelf and no true minimum.", "top_above_the_reactants_eV": {"covered": {"rev-vdW-DF2": 0.48, "r²SCAN+rVV10": 0.5, "optB88-vdW": 0.53, "RPBE": 0.63, "range": "0.15 eV, 28% of their mean size (0.05 eV without RPBE)"}, "clean": {"rev-vdW-DF2": 0.5, "r²SCAN+rVV10": 0.54, "optB88-vdW": 0.55, "RPBE": 0.69}}, "top_above_the_free_molecule_eV": {"covered": {"rev-vdW-DF2": -0.34, "r²SCAN+rVV10": -0.46, "optB88-vdW": -0.29, "RPBE": 0.29, "range": "0.75 eV, 217% of their mean size (0.17 eV without RPBE)", "signs": "differ, but only by RPBE's"}, "clean": {"rev-vdW-DF2": -0.34, "r²SCAN+rVV10": -0.46, "optB88-vdW": -0.28, "RPBE": 0.29}}, "top_above_the_products_eV": {"covered": {"rev-vdW-DF2": 1.42, "r²SCAN+rVV10": 1.53, "optB88-vdW": 1.48, "RPBE": 1.54, "range": "0.12 eV, 8% of their mean size (0.11 eV without RPBE)"}, "clean": {"rev-vdW-DF2": 1.33, "r²SCAN+rVV10": 1.45, "optB88-vdW": 1.39, "RPBE": 1.46}}, "reaction_energy_eV": {"covered": {"rev-vdW-DF2": -0.94, "r²SCAN+rVV10": -1.03, "optB88-vdW": -0.95, "RPBE": -0.91, "range": "0.12 eV, 13% of their mean size (0.09 eV without RPBE)", "signs": "agree"}, "clean": {"rev-vdW-DF2": -0.83, "r²SCAN+rVV10": -0.91, "optB88-vdW": -0.84, "RPBE": -0.77}}, "rise_of_the_top_from_the_clean_face_eV": {"rev-vdW-DF2": 0.0, "r²SCAN+rVV10": 0.0, "optB88-vdW": 0.0, "RPBE": 0.01, "range": "0.01 eV, of values near zero (0.00 eV without RPBE)", "signs": "too near zero to tell"}, "rates": {"about": "By transition-state theory, at kT/h over the highest in free energy of the top and the two sides, with no tunnelling, diffusion or count of equivalent paths. Where two fragments meet, a constant is per site, and is to be multiplied by both coverages. The adsorbate's atoms vibrate harmonically on a rigid slab, with imaginary modes and those under 50 cm⁻¹ raised to that, which understates the entropy of what is loosely bound. They leave out the layer's own vibrations and the entropy of its arrangements.", "°C": [200, 300, 400], "forward": {"rev-vdW-DF2_zero_point_change_to_the_top_eV": -0.22, "rev-vdW-DF2_prefactor_over_the_top_at_300_°C_per_s": "2.3e+12", "log10_rate_constant_per_s": {"rev-vdW-DF2": [9.5, 10.1, 10.5], "r²SCAN+rVV10": [9.3, 9.9, 10.3], "optB88-vdW": [9.0, 9.6, 10.1], "RPBE": [7.9, 8.7, 9.3], "range": [1.6, 1.4, 1.2], "range_without_RPBE": [0.5, 0.5, 0.4]}}, "backward": {"rev-vdW-DF2_zero_point_change_to_the_top_eV": -0.1, "rev-vdW-DF2_prefactor_over_the_top_at_300_°C_per_s": "8.2e+12", "log10_rate_constant_per_s": {"rev-vdW-DF2": [-1.2, 1.3, 3.1], "r²SCAN+rVV10": [-2.5, 0.3, 2.2], "optB88-vdW": [-1.9, 0.7, 2.6], "RPBE": [-2.6, 0.2, 2.2], "range": [1.4, 1.1, 0.9], "range_without_RPBE": [1.3, 1.0, 0.9]}}, "from_the_gas": {"about": "Of an ideal gas that is trapped at every collision, and then either leaves or takes this step, on 15 sites a nm². It assumes a free way to where the path begins, which may be a ready hole in the layer, so the real chance may be orders of magnitude lower.", "collisions_per_site_and_s_at_10_Pa": [19000.0, 17000.0, 16000.0], "log10_chance_per_collision_if_the_way_in_is_free": {"rev-vdW-DF2": [0.0, 0.0, -0.1], "r²SCAN+rVV10": [0.0, 0.0, 0.0], "optB88-vdW": [0.0, 0.0, -0.1], "RPBE": [-4.5, -4.2, -3.9], "range": [4.5, 4.2, 3.9], "range_without_RPBE": [0.0, 0.0, 0.1]}}}, "in_rev-vdW-DF2": {"apart": {"H2O*": "O to 1 Ru", "H*": "H to 2 Ru", "OH*": "O to 2 Ru"}, "along_the_path": {"before": {"eV_against_the_top_on_the_structures_mesh": -0.34, "parting_O1–H2_Å": 1.0, "bonded": "O to 1 Ru"}, "top": {"eV_against_the_top_on_the_structures_mesh": 0.0, "parting_O1–H2_Å": 1.32, "bonded": "O to 2 Ru"}, "after": {"eV_against_the_top_on_the_structures_mesh": -1.18, "parting_O1–H2_Å": 3.1, "bonded": "O to 2 Ru; H to 3 Ru"}}, "at_the_top": {"bonds_to_the_slab_Å": {"O1–Ru(s)": [2.22, 2.24]}, "own_bonds_Å": {"O1–H3": 0.98}, "bader_charge_e": -0.34, "bader_charges_e": {"O1": -1.09, "H2": 0.2, "H3": 0.55}, "work_function_eV": {"the_layer_alone": 4.11, "with_it": 3.94}, "wavenumbers_cm-1": "1309i 174 206 359 426 503 516 958 3548", "to_the_nearest_spectators_Å": ["O1–H(l) 3.76", "H3–H(l) 4.13"], "structure_Å": "O1 0.00 0.00 0.97; H2 -0.88 -0.49 0.12; H3 -0.21 -0.13 1.92; Ru(s) 0.55 1.85 -0.16; Ru(s) 1.83 -0.52 -0.16; H(l) 2.20 -2.69 2.39; H(l) -4.01 1.47 2.13"}}, "notes": ["Some of the clean face's values are from a cell of another width."], "doubts": ["The barrier to getting through the layer from the gas has no estimate here, and may be what limits this step."], "run_times": ["a search for a fragment's layers with the learned potential PET-MAD (180 atoms): 2,942 s on 16 vCPUs (AMD EPYC).", "anneals by molecular dynamics, and relaxations with a learned potential, and not DFT (132 atoms): 115 s on one shared H100.", "relaxations with a learned potential, and not DFT (132 atoms): 2 s on one shared H100.", "rev-vdW-DF2 relaxation of a slab in our DFT code, 4 runs (132 atoms): 190 to 670 s each on 16 vCPUs (AMD EPYC, Intel Xeon).", "rev-vdW-DF2 single point on a slab in our DFT code, with a search for lower electronic states, 3 runs (132 to 135 atoms): 56 to 804 s each on 16 vCPUs (AMD EPYC, Intel Xeon).", "a search for a fragment's poses with the learned potential PET-MAD (103 atoms): 220 s on 16 vCPUs (Intel Xeon).", "a search for a step's saddles with the learned potential PET-MAD, 2 runs (103 to 135 atoms): 1,142 to 1,338 s each on 16 vCPUs (AMD EPYC).", "a search for a fragment's poses among spectators with the learned potential PET-MAD (135 atoms): 662 s on 16 vCPUs (AMD EPYC).", "rev-vdW-DF2 search for a saddle and its ends in our DFT code, with the learned potential PET-MAD choosing the steps (135 atoms): 2,143 s on 16 vCPUs (Intel Xeon).", "r²SCAN+rVV10 single point on a slab in our DFT code, with a search for lower electronic states, 2 runs (132 to 135 atoms): 279 to 345 s each on 16 vCPUs (AMD EPYC).", "optB88-vdW single point on a slab in our DFT code, with a search for lower electronic states, 2 runs (132 to 135 atoms): 91 to 97 s each on 16 vCPUs (AMD EPYC).", "RPBE single point on a slab in our DFT code, with a search for lower electronic states, 2 runs (132 to 135 atoms): 42 to 83 s each on 16 vCPUs (AMD EPYC, Intel Xeon).", "rev-vdW-DF2 force constants of an adsorbate by finite differences in our DFT code (135 atoms): 808 s on 16 vCPUs (Intel Xeon)."]}